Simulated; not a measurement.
{"formula": "Cs2Gd6N2Te7", "space_group": "C2/m", "property": "lattice thermal conductivity", "of": {"temperature_K": 300}, "method": {"name": "the phonons' Boltzmann equation with three-phonon, four-phonon and isotope scattering but none by spins, and wave-like tunnelling between branches, on forces from r²SCAN+rVV10", "program": "The DFT code, phono3py 4.13 and FourPhonon 1.3, with our own scripts for the force constants", "known_error": "In our test of r²SCAN near 300 K on 44 crystals that are bonded in three dimensions, it lay typically 13% above single crystals' measured values and 50% above polycrystals', and one in ten was off by a factor of 2. None of those was a metal or a magnet, or held hydrogen."}, "notes": ["The crystal is taken as perfectly ordered, and any mixing of its elements on one kind of site, as in a solid solution, would usually lower the conductivity, and greatly if their masses differ widely.", "The conductivity is a mean over directions, for the perfect lattice as it is at 0 K, whether or not that survives to this temperature.", "The force constants were fitted to the forces in 82 randomly displaced supercells, with Born charges found by perturbation theory with PBEsol, on the crystal as relaxed in that.", "The forces are those of the antiferromagnetic state that was calculated, at 0 K. Heat that the spins carry is left out, and so is their scattering of phonons. That scattering would lower the lattice's part, above all where the spins are disordered. In our test at 300 K, MnF₂, MnO and MnTe, and NiO and Fe₂O₃ with a U, came out at 0.7 to 1.4 times their measured conductivities, but Cr₂O₃ at 3.4 times.", "The strongest bonds set the cubic forces' share, which says little of a loosely held atom.", "The carriers' medians are weighted by the heat that each mode carries, and that of the free path needn't be the product of the other two. These medians follow whichever modes still carry the heat, so more scattering can raise them.", "The carriers' speed along a direction is only its part that way, and the figures that name no direction are of the mean.", "Branches are counted from the lowest at each wavevector.", "The phonons' mesh has 450 wavevectors, and a listed mode's share of the heat is that of all its equivalent wavevectors together. The modes nearest Γ also stand for the longer waves that the mesh misses, so their shares, and those of the lowest frequencies, depend on the mesh. The four-phonon rates are sampled at random, so the lifetime and share of a mode that is scattered mostly that way can be far off.", "Tunnelling between branches is in the conductivity, and is left out of the shares of the heat and of the medians.", "An element's sites are numbered in the order in which the structure lists them.", "The heat capacity and the diffusivity too are the vibrations' alone.", "Wavevectors q are in the reciprocal axes of the conventional cell.", "The values leave out spin–orbit coupling.", "The remaining notes are on the crystal's structure and ground state.", "Without spin–orbit coupling, a narrow gap in r²SCAN+rVV10 of a compound of Sb, Te, Hg or Tl can be too wide as well as too narrow.", "With spin–orbit coupling a gap in r²SCAN+rVV10 is usually too narrow, so it needn't be nearer the real one than the gap without.", "r²SCAN+rVV10 can choose the wrong magnetic order, or give one to a crystal that really has none."], "caution": "The crystal's structure or ground state is in some doubt; see the notes after the results.", "structure": {"cell": {"a": 23.981, "b": 4.238, "c": 11.444, "beta": 103.71}, "sites": [["Cs", "4i", 0.0663, 0, 0.6974], ["Gd", "4i", 0.1648, 0, 0.391], ["Gd", "4i", 0.2158, 0, 0.13], ["Gd", "4i", 0.4098, 0, 0.8629], ["N", "4i", 0.1377, 0, 0.1956], ["Te", "2a", 0, 0, 0], ["Te", "4i", 0.2405, 0, 0.6623], ["Te", "4i", 0.3367, 0, 0.0584], ["Te", "4i", 0.4254, 0, 0.5952]], "relaxed_in": "r²SCAN+rVV10", "starting_structure": "a calculated one from the Open Quantum Materials Database"}, "values": {"conductivity_W_per_m_K": 1.0, "conductivity_by_axis_W_per_m_K": {"a": 0.56, "b": 1.9, "c": 0.63}, "principal_conductivities_W_per_m_K": [0.51, 0.73, 1.9], "isotopically_pure_conductivity_W_per_m_K": 1.0, "conductivity_in_100_nm_grains_W_per_m_K": 0.83, "conductivity_by_axis_within_one_100_nm_grain_W_per_m_K": {"a": 0.41, "b": 1.6, "c": 0.48}, "frequency_below_which_heat_is_carried_in_100_nm_grains_cm-1": {"50%": 39, "90%": 292}, "percent_of_heat_by_the_lowest_three_branches_in_100_nm_grains": 47, "lattice_thermal_diffusivity_mm2_per_s": 0.87, "isochoric_heat_capacity_MJ_per_m3_K": 1.18, "heat_carriers": {"median_free_path_nm": 15, "median_speed_km_per_s": 1.4, "median_lifetime_ps": 11, "percent_of_heat_capacity_that_carries_half_the_heat": 1.7}, "heat_carriers_along_the_best_direction": {"median_speed_km_per_s": 1.1, "median_lifetime_ps": 7.2, "percent_of_heat_capacity_that_carries_half_the_heat": 2.6}, "heat_carriers_along_the_worst_direction": {"median_speed_km_per_s": 0.93, "median_lifetime_ps": 20, "percent_of_heat_capacity_that_carries_half_the_heat": 0.3}, "frequency_below_which_heat_is_carried_cm-1": {"50%": 30, "90%": 134}, "percent_of_heat_by_frequency_cm-1": {"0 to 50": 68, "50 to 100": 16, "100 to 150": 7, "150 to 200": 1, "200 to 250": 0, "250 to 300": 0, "300 to 350": 3, "350 to 400": 0, "over 400": 5}, "percent_of_heat_by_branch": {"1": 17, "2": 23, "3": 17, "4": 3, "5": 3, "6": 2, "7 to 51": 35}, "modes_that_carry_the_most_heat": [{"branch": 3, "at": "q = (0, 1/15, 0)", "equivalent_wavevectors": 2, "frequency_cm-1": 18, "speed_km_per_s": 3.4, "lifetime_ps": 37, "percent_of_heat": 2.7}, {"branch": 3, "at": "q = (0, 0, 1/5)", "equivalent_wavevectors": 2, "frequency_cm-1": 18, "speed_km_per_s": 3.1, "lifetime_ps": 36, "percent_of_heat": 2.4}, {"branch": 2, "at": "q = (1/3, 1/15, 0)", "equivalent_wavevectors": 4, "frequency_cm-1": 12, "speed_km_per_s": 1.7, "lifetime_ps": 54, "percent_of_heat": 1.7}, {"branch": 2, "at": "q = (0, 1/15, 0)", "equivalent_wavevectors": 2, "frequency_cm-1": 9, "speed_km_per_s": 1.8, "lifetime_ps": 74, "percent_of_heat": 1.5}, {"branch": 1, "at": "q = (1/3, 0, 0)", "equivalent_wavevectors": 2, "frequency_cm-1": 8, "speed_km_per_s": 1.6, "lifetime_ps": 110, "percent_of_heat": 1.5}, {"branch": 3, "at": "q = (0, 1/15, 1/5)", "equivalent_wavevectors": 4, "frequency_cm-1": 24, "speed_km_per_s": 2.8, "lifetime_ps": 16, "percent_of_heat": 1.4}, {"branch": 3, "at": "q = (1/3, 0, 0)", "equivalent_wavevectors": 2, "frequency_cm-1": 14, "speed_km_per_s": 3.0, "lifetime_ps": 29, "percent_of_heat": 1.4}, {"branch": 1, "at": "q = (0, 1/15, 0)", "equivalent_wavevectors": 2, "frequency_cm-1": 8, "speed_km_per_s": 1.6, "lifetime_ps": 72, "percent_of_heat": 1.3}], "heat_capacity_weighted_anharmonic_linewidth_percent_of_frequency": 2.1, "cubic_forces_at_classical_thermal_displacements_percent_of_harmonic": 18, "four_phonon_percent_of_heat_carrying_phonons_scattering": 15, "tunnelling_percent_of_conductivity": 10}, "ground_state": {"method": "r²SCAN+rVV10", "program": "dft", "energy_above_hull_meV_per_atom": 0, "magnetic_order": "antiferromagnetic", "kind_of_order_is_decided_in_this_method": false}, "notes_on_the_results": {"notes": ["The direction of the lowest principal value lies 27° from a.", "The conductivity would be 23% higher without four-phonon scattering, and 2% lower in the relaxation-time approximation.", "Our own correction for the longest sound waves, which phono3py's mesh samples poorly, gives 10% of the conductivity.", "The grains' walls are taken to scatter every phonon. The conductivity in grains includes 0.10 W/(m K) of tunnelling, which was calculated again with the walls' scattering added to the modes' widths. The values by axis within one grain include tunnelling.", "Tunnelling isn't calculated again for the mean values without four-phonon scattering and with one isotope of each element, but is held at 0.10 W/(m K).", "By the fitted force constants, the lowest optical mode at Γ is 33 cm⁻¹, moving the atoms mostly along b, with 53% of its kinetic energy on Gd (22% on Gd1 and 16% on Gd2) and 41% on Te (14% on Te2 and 14% on Te4); and the lowest mode of the waves that double the cell, at q = (0, 0, 1/2), is 17 cm⁻¹, moving the atoms mostly along b, with 50% of its kinetic energy on Gd (18% on Gd3 and 16% on Gd2) and 42% on Te (13% on Te3 and 11% on Te2). Under 40 cm⁻¹ the fit can be off by tens of cm⁻¹, and can hide a weak instability. A mode can be low because its atoms are heavy, so these shares needn't show which atom is held most loosely.", "A separate calculation of its harmonic spectrum, by frozen waves, found no imaginary mode at its own wavevectors.", "The remaining notes are on the crystal's structure and ground state.", "The magnetic order is undecided, since the lowest states are too close to rank with confidence.", "The gap depends on the order: in r²SCAN+rVV10 and on the same k-points, another state, with a net moment of 14.0 μB per formula unit, has a gap that is 0.11 eV narrower."]}, "run_times": {"this_property": ["Drawing of randomly displaced supercells: 2 s on 4 vCPUs (AMD EPYC).", "r²SCAN+rVV10 single point, 86 runs (spin-polarised): from 40 s (68 atoms, 4 k-points) to 4.0 min (85 atoms, 8 k-points) on 16 vCPUs, summing to 2.2 h.", "PBEsol single point (17 atoms, 20 k-points, spin-polarised): 33 s on 4 vCPUs (AMD EPYC).", "PBEsol single point, 2 runs (17 atoms, spin-polarised): 34 s (96 k-points) and 44 s (120 k-points) on 16 vCPUs (AMD EPYC).", "PBEsol relaxation (17 atoms, 40 k-points, spin-polarised, 5 steps): 36 s on 16 vCPUs (AMD EPYC).", "PBEsol single point with band energies, 2 runs (17 atoms, 96 k-points, spin-polarised): 48 s (bands at 10 k-points) and 87 s (bands at 93 k-points) on 16 vCPUs (AMD EPYC).", "PBEsol DFPT permittivity and Born charges with their ground state (17 atoms, 96 k-points, further k-points of its own for the field's response, spin-polarised): 36 min on 16 vCPUs (Intel Xeon).", "phono3py and FourPhonon, phonon Boltzmann transport with three-phonon scattering and randomly sampled four-phonon processes, after a fit of force constants to given forces (17 atoms, 450 three-phonon q-points): 4.9 min on 16 vCPUs (AMD EPYC).", "Together these used 48 vCPU-hours."]}}